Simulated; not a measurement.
{"formula": "KMgAs", "space_group": "P4/nmm", "property": "band gap", "method": {"name": "HSE06, without phonons or spin–orbit coupling, but for the values that name the coupling", "program": "dft", "known_error": "In our tests on 150 semiconductors to which it gave 1 to 4 eV, HSE06 missed the measured gap by 0.3 eV on average, and was up to about 1 eV too narrow in ionic ones."}, "notes": ["In our tests on 16 gaps under 4 eV, HSE06 with the coupling was 0.2 eV narrower than measured on average, and it can be 1 eV narrower in an ionic crystal."], "values": {"band_gap_eV": 2.02, "gap_type": "indirect", "valence_top_at": "Z", "conduction_bottom_at": "Γ", "least_direct_gap_eV": 2.06, "least_direct_gap_at": "Γ", "band_gap_with_spin_orbit_eV": 1.94}, "structure": {"origin_choice": 2, "cell": {"a": 4.531, "c": 7.699}, "sites": [["K", "2c", 0.25, 0.25, 0.3595], ["Mg", "2a", 0.75, 0.25, 0], ["As", "2c", 0.25, 0.25, 0.8081]], "relaxed_in": "r²SCAN+rVV10", "starting_structure": "a calculated one from the Materials Project"}, "ground_state": {"method": "r²SCAN+rVV10", "program": "dft", "energy_above_hull_meV_per_atom": 0, "band_gap_eV": 1.81, "magnetic_order": "none"}, "notes_on_the_results": {"notes": ["The gap with spin–orbit coupling is HSE06's, less the 0.08 eV that the coupling takes from the gap in r²SCAN on this structure."]}, "run_times": {"this_property": ["HSE06 single point with band energies (6 atoms, 75 k-points, bands at 1 k-point): 15 s on 16 vCPUs (AMD EPYC).", "r²SCAN single point, 2 runs (6 atoms): 5 s (75 k-points) and 7 s (256 k-points) on 4 vCPUs (AMD EPYC).", "r²SCAN single point with band energies, 2 runs (6 atoms, 75 k-points): 6 s (bands at 12 k-points) and 8 s (bands at 63 k-points) on 4 vCPUs (AMD EPYC).", "r²SCAN+SOC single point with band energies (6 atoms, 75 k-points, with a search for the band edges over many further k-points): 6 s on 16 vCPUs (AMD EPYC).", "Together these used 7.3 vCPU-minutes.", "Of these, the runs added for a study of the band edges with spin–orbit coupling (methods run: r²SCAN, r²SCAN+SOC) used 3.3 vCPU-minutes.", "A calculation may also rest on runs that weren't added for it."]}}